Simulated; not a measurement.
{"formula": "Fr2LiCeI6", "space_group": "Fm-3m", "property": "orbital make-up of the electronic states", "method": {"name": "r²SCAN+U (U = 1 eV on Ce), with Löwdin's projections of the states", "program": "dft", "known_error": "We haven't tested it with a U on an f shell, and without a U another choice of orbitals often changes a share by 10 to 60% of itself, and typically moves a centre by 0.1 eV, or by 0.3 for an early metal's d and 0.7 for a metal's p."}, "notes": ["The DFT code projects the states on free atoms' orbitals, made orthogonal by Löwdin's method, and our own script averages over energy, so counts and shares are approximate.", "A shell's centre is the mean energy of the middle 80% of its filled states, over all its element's atoms, and its marks are the means around their 10% and 90% points. Its count includes its share of the bonds, so a formally empty shell has one too.", "Energies are from the valence-band top, and states are counted down to −12 eV, or −17 for Ce 5d and I 5p. A shell may have gaps between its marks, so its centre is a mean and needn't be a level. Weight in a distant band can pull a mark far out, and the centre too.", "The U lowers the filled states of the shell that it acts on and raises the empty ones, so these figures depend on its size.", "The shares of the highest filled and the lowest empty state are means over any states that are degenerate with them. Those within 0.3 eV can differ, since a flatter band nearby can outweigh that state.", "The rest of the states lies in shells that aren't named, such as most elements' outer s, or in no orbital, as between the atoms. Most metals' empty p shells aren't projected on, so their neighbours' counts and shares take in part of that weight.", "The d shell of Ce is wide enough to take in part of the neighbours' states, so its weight in the filled states can be too high.", "These states are calculated without spin–orbit coupling, which would split Ce 4f and I 5p.", "The remaining notes are on the crystal's structure and ground state.", "Nearly all the compounds of Fr from which the hull is built are copies of like elements' compounds, so a missing competing phase is likelier than usual.", "In our tests on UO₂, CeO₂ and CeF₃, the gap in r²SCAN+U was about 1 to 3 eV too narrow (against the measured gaps in Chen and Kaltsoyannis, J. Phys. Chem. C 126, 11426, 2022; Lukens et al., Chemical Science, 2023; and Itoh et al., Journal of Luminescence, 2009).", "r²SCAN+U can choose the wrong magnetic order, or give one to a crystal that really has none."], "caution": "The crystal's structure or ground state is in some doubt; see the notes after the results.", "structure": {"cell": {"a": 12.239}, "sites": [["Fr", "8c", 0.25, 0.25, 0.25], ["Li", "4a", 0, 0, 0], ["Ce", "4b", 0.5, 0.5, 0.5], ["I", "24e", 0.2446, 0, 0]], "relaxed_in": "r²SCAN+U (U = 1 eV on Ce)", "starting_structure": "a guess, made by putting other elements into another crystal's structure, with its cell estimated from like compounds, by learned potentials and a fit to DFT's volumes"}, "values": {"filled_shells": {"Ce 5d": {"electrons_per_atom": 1.8, "centre_eV": null, "lower_mark_eV": null, "upper_mark_eV": -1.4}, "Ce 4f": {"electrons_per_atom": 1.2, "centre_eV": -0.1, "lower_mark_eV": -1.1, "upper_mark_eV": 0.0}, "I 5p": {"electrons_per_atom": 5.5, "centre_eV": -1.55, "lower_mark_eV": -2.6, "upper_mark_eV": -0.8}}, "shares_within_0.3_eV_of_the_valence_band_top_percent": {"Ce 4f": 100}, "shares_within_0.3_eV_of_the_conduction_band_bottom_percent": {"Ce 4f": 95, "I 5p": 3, "the rest": 1}, "shares_of_the_highest_filled_state_percent": {"Ce 4f": 100}, "shares_of_the_lowest_empty_state_percent": {"Ce 4f": 97, "I 5p": 1, "the rest": 2}, "other_spins_edge_below_the_valence_band_top_eV": 0.43, "other_spins_edge_above_the_conduction_band_bottom_eV": 0.91, "top_and_bottom_have_opposite_spins": false}, "ground_state": {"method": "r²SCAN+U", "program": "dft", "energy_above_hull_meV_per_atom": 0, "magnetic_order": "ferromagnetic", "kind_of_order_is_decided_in_this_method": false}, "notes_on_the_results": {"notes": ["Part of Ce 5d lies far down, among the s bands, which pull its lower mark down to −10.5 eV, and can pull its centre too, which comes out at −2.79 eV, so neither is given as a value.", "The remaining notes are on the crystal's structure and ground state.", "The competing phase LiI in space group P6_3mc has its ions in tetrahedra, and isn't the usual form, which is rock salt.", "The magnetic order is undecided, since the lowest states are too close to rank with confidence. The spins lie 8.7 Å or more apart and hardly couple, so they would be paramagnetic at all but the lowest temperatures.", "The electrons with a U may settle in several states, and this is the lowest that a search found in this cell."]}, "run_times": {"this_property": ["r²SCAN+U single point with density of states (10 atoms, 4×4×4 k-mesh, 8×8×8 k-mesh for the density of states, spin-polarised): 52 s on 16 vCPUs (Intel Xeon)."]}}